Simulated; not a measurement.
{"material": "amorphous SiO₂/largely crystalline HfO₂ with an oxide layer of 75% Ta and 25% V", "family": "dipole layers between amorphous silica and largely crystalline hafnia", "design": {"dopant": "Ta", "codopant": "V", "share": 25}, "added_cations_1e14_per_cm2": {"Ta": 5.44, "V": 1.81}, "method": "Learned potentials made this structure. NEP89 quenched the two films, and PET-MAD relaxed them, and then, with every mass set to 25 u, melted the middle of the stack at 5000 K, held it at 3200 K for 4.5 ps, cooled it to 1400 K in 9 ps and then to 100 K, and relaxed it. r²SCAN at 500 eV (PAW, Γ point, dipole correction) then relaxed it for up to 12 steps, towards 0.12 eV/Å. Atoms tagged 0 stayed where the potentials put them, and those tagged 2 moved as one body. The undoped stacks' and crystalline oxides' values were calculated beforehand in the DFT code, with the same PAW files. A threshold shift is the vacuum step of a blank, which is the same stack with a layer of HfO₂, less this stack's.", "check_against_measurements": "This method missed its check: for six elements, differences between mean shifts were 0.32 V off, where 0.25 was allowed and predicting no change gives 0.44. That supports a large change's direction, and not its size. The other quantities are unchecked. No measured shift was compared for V.", "limits": "There is no silicon channel, gate metal or fixed charge, and the layer was put at the interface by hand. The potentials have no explicit long-range electrostatics. PET-MAD's energies favour large dipoles more than r²SCAN's do, so it probably exaggerates differences between layers. The slab's free faces can set its gap. The melt's height is fixed by an assumed volume for each oxide, which the added thickness mostly repeats.", "note": "This is one small glass. Its step scatters from glass to glass by 0.6 to 1.2 V, depending on the layer, so only the mean of many is a prediction. A state's shares are as the DFT code divides it among the atoms, and another division would give other shares.", "zero_of_the_shifts": "The blank only adds HfO₂ to HfO₂, which should shift nothing, yet its vacuum step lies 0.26 ± 0.05 V from that of the stack with no layer, for an unknown cause. So the zero of these shifts is unsure by about that much, and those from the blank were mostly more negative than the measured ones. This layer's mean shift is negative from the blank and positive from the stack with no layer, so the calculation doesn't show which way it moves a threshold.", "threshold_shift_of_all_cells_V": {"mean": -0.199, "standard_error": 0.051, "cells": 126, "mean_from_the_stack_with_no_layer": 0.058}, "r2SCAN": {"vacuum_step_hafnia_less_silica_eV": -1.536, "slab_gap_eV": 2.776, "highest_filled_state_shares": {"O": 0.95, "Si": 0.0, "Hf": 0.05, "Ta": 0.0, "V": 0.0}, "lowest_empty_state_shares": {"O": 0.29, "Si": 0.01, "Hf": 0.02, "Ta": 0.01, "V": 0.67}, "threshold_shift_V": -0.289, "largest_force_left_eV_per_angstrom": 0.487, "dopants": {"Ta": {"effective_coordination_number": 5.18, "oxygen_bond_angstrom": 1.949, "share_of_its_oxygens_on_Si": 0.04, "share_of_its_oxygens_on_Hf": 0.62}, "V": {"effective_coordination_number": 3.72, "oxygen_bond_angstrom": 1.721, "share_of_its_oxygens_on_Si": 0.25, "share_of_its_oxygens_on_Hf": 0.62}}, "Si_O_Si_bridges": 46, "oxygens_on_one_Si": 4, "O_O_bonds": 0}, "structure_from_the_learned_potentials": {"cell_angstrom": [10.5, 10.5, 30.0], "elements": "O Si O O O O O O Si Si O O O Si O O O Si O O Si O O O Si Si O Si Si Si Si O O O O O O Si Si O Si O Si O O O O O Si Si O O O Si O O O Si O O Si O Si O O Si Si O O O O O Hf O O O Hf O O O O O O O O O Hf O Hf O O O O O O O Hf O O O O O Hf O Hf O O O Hf O Hf Hf Hf O O O Hf O Hf Hf O O O Hf Hf O Hf O Hf O O Hf O O O Hf O Hf Hf Hf O Hf O O O O O O Ta O O Ta O O O O O O O V Ta V O O O O Ta Ta O Ta O O", "tags": "1100001100011111010100011011000110001000100101011100010010010101011010002121112222112222121221221112211112122222121211112112212221221111121221111111111111111111111111111111", "positions_angstrom": [[1.853, 2.569, 13.227], [0.796, 1.127, 9.554], [7.84, 9.416, 5.874], [8.157, 5.403, 7.664], [1.144, 0.239, 6.121], [3.814, 4.537, 5.862], [6.715, 8.743, 10.427], [6.825, 0.884, 9.889], [5.002, 1.686, 6.397], [2.759, 5.348, 6.824], [5.724, 2.92, 5.651], [5.28, 4.305, 12.435], [4.569, 10.221, 10.368], [4.403, 10.482, 11.994], [8.314, 4.339, 12.541], [6.288, 6.936, 12.312], [7.448, 3.324, 9.172], [9.514, 5.028, 11.667], [1.737, 1.59, 8.243], [2.947, 10.006, 12.577], [8.158, 5.497, 6.036], [0.932, 2.723, 5.923], [3.029, 6.828, 6.243], [9.234, 4.94, 10.072], [9.649, 8.125, 11.871], [9.995, 9.21, 8.927], [9.671, 8.503, 10.311], [1.482, 3.209, 11.79], [6.322, 9.556, 6.44], [4.019, 7.942, 6.858], [8.679, 4.283, 8.714], [4.986, 5.823, 10.332], [9.518, 6.558, 12.116], [1.177, 5.092, 6.723], [6.14, 9.698, 8.058], [0.122, 8.522, 5.878], [4.554, 1.598, 12.316], [4.744, 5.787, 8.72], [5.435, 4.437, 6.105], [9.903, 0.354, 8.976], [5.049, 5.913, 11.98], [5.652, 0.36, 5.78], [0.051, 3.935, 6.501], [3.827, 6.452, 12.939], [9.838, 3.474, 7.896], [5.173, 2.97, 10.197], [8.956, 8.503, 7.914], [1.327, 0.026, 10.674], [1.337, 10.034, 12.244], [6.257, 2.269, 9.264], [4.578, 7.365, 8.295], [5.369, 8.294, 6.027], [9.338, 4.465, 5.547], [6.714, 8.5, 12.039], [8.583, 6.984, 5.636], [2.973, 9.179, 6.768], [0.709, 2.414, 10.558], [1.333, 9.26, 6.725], [5.412, 1.902, 7.942], [2.981, 3.623, 11.276], [9.041, 8.372, 6.292], [5.622, 9.574, 12.652], [1.845, 1.586, 6.624], [8.26, 8.741, 12.531], [5.596, 4.886, 7.668], [4.469, 3.078, 11.615], [6.036, 9.977, 9.638], [3.397, 1.702, 6.214], [0.624, 8.569, 12.386], [3.217, 5.222, 8.407], [0.969, 8.95, 8.282], [6.674, 5.241, 5.407], [6.49, 7.748, 24.167], [2.666, 9.155, 17.123], [10.446, 6.009, 24.54], [5.538, 2.833, 16.442], [0.966, 7.853, 17.068], [9.438, 4.72, 18.818], [2.388, 9.505, 24.588], [5.193, 9.497, 24.537], [2.707, 4.25, 22.764], [10.487, 4.261, 22.577], [1.778, 0.926, 19.384], [9.394, 9.43, 20.898], [2.389, 6.0, 24.582], [7.962, 0.751, 22.776], [6.488, 0.748, 24.164], [7.634, 9.502, 24.593], [5.347, 4.16, 20.523], [10.493, 0.752, 22.58], [10.129, 8.508, 18.552], [10.439, 2.513, 24.531], [2.712, 0.75, 22.772], [7.675, 7.498, 18.796], [5.243, 7.742, 22.579], [7.965, 7.755, 22.783], [2.138, 3.086, 15.175], [2.814, 2.751, 16.982], [4.052, 9.283, 20.952], [5.236, 4.247, 22.571], [2.382, 2.504, 24.582], [0.18, 9.362, 15.774], [3.258, 2.226, 18.825], [6.847, 9.542, 20.242], [0.146, 0.538, 20.518], [10.495, 7.766, 22.588], [4.095, 2.614, 20.843], [7.959, 4.256, 22.77], [3.827, 5.999, 23.054], [7.63, 2.502, 24.582], [9.077, 6.005, 23.067], [1.239, 4.254, 24.16], [2.79, 5.664, 19.075], [5.242, 0.744, 22.576], [0.816, 1.491, 15.6], [5.192, 5.993, 24.532], [0.316, 7.837, 20.429], [8.6, 0.674, 15.454], [4.685, 9.311, 16.866], [5.613, 8.086, 20.457], [5.188, 2.5, 24.529], [1.191, 5.752, 17.657], [4.008, 5.801, 20.746], [1.245, 7.755, 24.17], [1.239, 0.754, 24.165], [6.123, 5.191, 15.096], [3.828, 9.501, 23.059], [7.635, 5.998, 24.591], [9.072, 2.505, 23.057], [1.333, 6.073, 20.708], [10.444, 9.513, 24.551], [3.823, 2.501, 23.053], [9.748, 2.551, 20.671], [9.27, 0.727, 18.994], [5.225, 0.288, 15.554], [2.932, 9.56, 19.306], [7.3, 3.699, 19.881], [6.485, 4.249, 24.159], [8.129, 9.471, 18.776], [9.081, 9.505, 23.071], [2.713, 7.753, 22.775], [0.221, 4.477, 20.515], [9.777, 2.94, 17.364], [4.471, 3.987, 18.702], [2.002, 7.691, 19.017], [8.664, 4.349, 15.449], [0.34, 0.322, 13.295], [6.735, 5.197, 17.775], [5.164, 4.656, 16.77], [9.24, 6.088, 20.851], [7.263, 1.876, 17.854], [10.172, 4.918, 16.722], [0.475, 4.453, 12.027], [4.733, 8.341, 18.678], [6.968, 2.335, 14.396], [4.574, 7.742, 15.433], [1.834, 3.831, 19.513], [4.155, 0.458, 18.35], [6.854, 9.903, 17.248], [3.538, 6.546, 14.754], [6.728, 1.231, 16.075], [10.284, 0.316, 15.025], [3.953, 5.994, 17.434], [0.781, 4.422, 15.323], [6.468, 6.067, 20.64], [1.426, 9.445, 20.798], [7.776, 5.744, 19.327], [8.674, 2.589, 18.786], [3.597, 4.768, 15.188], [7.386, 4.113, 14.208], [9.737, 6.678, 16.437], [2.05, 7.088, 15.189]]}, "structure_after_r2SCAN": {"cell_angstrom": [10.5, 10.5, 30.0], "elements": "O Si O O O O O O Si Si O O O Si O O O Si O O Si O O O Si Si O Si Si Si Si O O O O O O Si Si O Si O Si O O O O O Si Si O O O Si O O O Si O O Si O Si O O Si Si O O O O O Hf O O O Hf O O O O O O O O O Hf O Hf O O O O O O O Hf O O O O O Hf O Hf O O O Hf O Hf Hf Hf O O O Hf O Hf Hf O O O Hf Hf O Hf O Hf O O Hf O O O Hf O Hf Hf Hf O Hf O O O O O O Ta O O Ta O O O O O O O V Ta V O O O O Ta Ta O Ta O O", "tags": "1100001100011111010100011011000110001000100101011100010010010101011010002121112222112222121221221112211112122222121211112112212221221111121221111111111111111111111111111111", "positions_angstrom": [[1.855, 2.404, 12.931], [0.796, 1.112, 9.502], [7.84, 9.416, 5.874], [8.157, 5.403, 7.664], [1.144, 0.239, 6.121], [3.814, 4.537, 5.862], [6.806, 8.753, 10.392], [6.873, 0.886, 9.87], [5.002, 1.686, 6.397], [2.759, 5.348, 6.824], [5.724, 2.92, 5.651], [5.378, 4.259, 12.34], [4.62, 10.211, 10.342], [4.474, 10.478, 11.962], [8.279, 4.407, 12.495], [6.388, 6.932, 12.238], [7.448, 3.324, 9.172], [9.51, 5.046, 11.642], [1.737, 1.59, 8.243], [3.019, 9.983, 12.52], [8.158, 5.497, 6.036], [0.932, 2.723, 5.923], [3.029, 6.828, 6.243], [9.225, 4.981, 10.049], [9.723, 8.125, 11.865], [9.995, 9.21, 8.927], [9.698, 8.505, 10.308], [1.481, 3.225, 11.599], [6.322, 9.556, 6.44], [4.019, 7.942, 6.858], [8.679, 4.283, 8.714], [5.091, 5.791, 10.287], [9.602, 6.565, 12.11], [1.177, 5.092, 6.723], [6.14, 9.698, 8.058], [0.122, 8.522, 5.878], [4.558, 1.604, 12.263], [4.744, 5.787, 8.72], [5.435, 4.437, 6.105], [9.903, 0.354, 8.976], [5.169, 5.898, 11.912], [5.652, 0.36, 5.78], [0.051, 3.935, 6.501], [3.885, 6.431, 12.738], [9.838, 3.474, 7.896], [5.159, 2.946, 10.132], [8.956, 8.503, 7.914], [1.445, 0.032, 10.558], [1.441, 10.006, 12.098], [6.277, 2.254, 9.244], [4.578, 7.365, 8.295], [5.369, 8.294, 6.027], [9.338, 4.465, 5.547], [6.807, 8.5, 11.999], [8.583, 6.984, 5.636], [2.973, 9.179, 6.768], [0.668, 2.431, 10.432], [1.333, 9.26, 6.725], [5.412, 1.902, 7.942], [3.006, 3.672, 11.193], [9.041, 8.372, 6.292], [5.71, 9.579, 12.597], [1.845, 1.586, 6.624], [8.34, 8.75, 12.524], [5.596, 4.886, 7.668], [4.474, 3.07, 11.545], [6.088, 9.978, 9.629], [3.397, 1.702, 6.214], [0.732, 8.554, 12.298], [3.217, 5.222, 8.407], [0.969, 8.95, 8.282], [6.674, 5.241, 5.407], [6.56, 7.728, 23.55], [2.668, 9.191, 16.618], [10.516, 5.989, 23.924], [5.941, 2.974, 15.498], [1.022, 7.786, 16.552], [9.355, 4.696, 18.173], [2.458, 9.486, 23.971], [5.263, 9.477, 23.92], [2.777, 4.23, 22.147], [10.557, 4.241, 21.96], [1.812, 0.942, 18.838], [9.429, 9.388, 20.295], [2.459, 5.98, 23.965], [8.032, 0.731, 22.159], [6.558, 0.728, 23.547], [7.704, 9.482, 23.976], [5.445, 4.204, 19.935], [10.563, 0.732, 21.963], [10.157, 8.448, 17.99], [10.508, 2.493, 23.914], [2.782, 0.73, 22.156], [7.69, 7.46, 18.059], [5.313, 7.722, 21.962], [8.035, 7.735, 22.166], [2.184, 2.972, 14.788], [3.397, 2.834, 16.428], [4.106, 9.265, 20.354], [5.306, 4.227, 21.954], [2.452, 2.484, 23.966], [0.236, 9.251, 15.298], [3.302, 2.23, 18.398], [6.894, 9.463, 19.631], [0.16, 0.501, 19.917], [10.565, 7.746, 21.971], [4.199, 2.6, 20.226], [8.029, 4.236, 22.154], [3.897, 5.979, 22.437], [7.7, 2.482, 23.965], [9.147, 5.985, 22.45], [1.309, 4.234, 23.543], [2.802, 5.654, 18.529], [5.312, 0.724, 21.959], [1.126, 1.321, 15.443], [5.262, 5.973, 23.916], [0.351, 7.774, 19.853], [8.817, 0.655, 15.122], [4.707, 9.427, 16.355], [5.63, 8.038, 19.844], [5.258, 2.48, 23.912], [1.127, 5.698, 17.219], [4.078, 5.85, 20.166], [1.315, 7.735, 23.554], [1.309, 0.734, 23.548], [5.961, 5.303, 14.72], [3.898, 9.481, 22.442], [7.704, 5.978, 23.974], [9.142, 2.486, 22.44], [1.401, 6.002, 20.122], [10.514, 9.493, 23.934], [3.893, 2.481, 22.436], [9.778, 2.528, 20.08], [9.258, 0.679, 18.416], [5.228, 0.398, 15.045], [2.945, 9.55, 18.748], [7.327, 3.648, 19.321], [6.555, 4.229, 23.542], [8.175, 9.404, 18.175], [9.151, 9.485, 22.454], [2.783, 7.733, 22.158], [0.203, 4.466, 19.884], [9.961, 2.854, 16.921], [4.408, 4.116, 18.188], [2.055, 7.654, 18.471], [8.485, 4.286, 15.245], [0.391, 0.358, 13.034], [6.517, 5.146, 17.298], [4.885, 4.437, 16.18], [9.337, 6.076, 20.232], [7.283, 1.927, 17.201], [10.135, 4.894, 16.164], [0.475, 4.432, 11.937], [4.738, 8.299, 18.084], [7.245, 2.086, 13.751], [4.574, 7.88, 14.974], [1.863, 3.786, 18.916], [4.193, 0.477, 17.845], [6.909, 9.896, 16.652], [3.611, 6.543, 14.542], [6.878, 1.164, 15.442], [10.46, 0.298, 14.75], [3.77, 6.003, 16.622], [0.773, 4.261, 14.854], [6.546, 6.07, 20.039], [1.445, 9.426, 20.2], [7.705, 5.712, 18.587], [8.71, 2.543, 18.198], [3.553, 4.567, 14.61], [7.166, 3.981, 13.992], [9.826, 6.652, 15.787], [2.071, 7.048, 14.753]]}, "run_times": ["melt and quench of 2 cells with the learned potential PET-MAD, 64 runs (172 atoms): 2,149 to 5,078 s each on 4 vCPUs (AMD EPYC, Intel Xeon).", "r²SCAN relaxation, 128 runs (172 atoms): 144 to 738 s each on 16 vCPUs (AMD EPYC, Intel Xeon).", "HSE06 single point, 4 runs (172 atoms): 580 to 1,245 s each on 16 vCPUs (AMD EPYC, Intel Xeon)."]}